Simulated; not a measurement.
{"formula": "Cu2SiTe3", "space_group": "Imm2", "property": "relaxed structure and formation energy", "method": {"name": "r²SCAN+rVV10", "program": "dft", "known_error": "On compounds with a large volume per atom in our tests, it missed measured formation enthalpies by 0.06 eV per atom and volumes by 1.7% on average. Its competing phases and elements may have used any of our builds. Put on one zero, their energies agreed within 0.13 meV per atom in nine of ten, but about one magnetic run in fifty ended in another state."}, "notes": ["A learned potential took the relaxation's first steps, and DFT finished it. No distortion of lower symmetry was looked for, except any that an order of spins or orbitals brings, so the crystal may be unstable against one.", "The values with spin–orbit coupling rest on a further run, with no atom moved. All the others leave it out.", "The hull is built from a list of measured and predicted phases of these elements, in the same method. Most of those were relaxed by a learned potential and then loosely by DFT, which in a few left the potential's cell as it was.", "In our tests the cohesive energies of 22 transition metals missed by 0.4 eV per atom on average, and a compound carries its elements' errors in proportion.", "The states at the Fermi level are averaged over about 0.1 eV.", "A label such as Te1 counts that element's sites, in the structure's order.", "The formation energy is relative to fcc Cu, diamond Si and trigonal Te.", "The relaxed crystal is itself among the listed phases, one from the Materials Project.", "r²SCAN+rVV10 puts Cu's and Ag's filled d levels too high, so such a compound's gap is typically 0.6 to 1.1 eV too narrow, and can close."], "caution": "Some of these results are doubtful; see the notes after them.", "structure": {"cell": {"a": 4.212, "b": 12.439, "c": 5.872}, "sites": [["Cu", "4d", 0, 0.3338, 0], ["Si", "2a", 0, 0, 0.0266], ["Te", "2b", 0, 0.5, 0.2564], ["Te", "4d", 0, 0.1693, 0.2599]], "relaxed_in": "r²SCAN+rVV10", "before_relaxation": {"source": "a calculated one from the Materials Project", "space_group": "Imm2", "cell": {"a": 4.23, "b": 12.511, "c": 5.894}, "sites": [["Cu", "4d", 0, 0.3329, 0], ["Si", "2a", 0, 0, 0.0266], ["Te", "2b", 0, 0.5, 0.2551], ["Te", "4d", 0, 0.1686, 0.2599]]}}, "values": {"formation_energy_eV_per_atom": -0.088, "energy_above_hull_meV_per_atom": 24, "cohesive_energy_eV_per_atom": 3.52, "band_gap_eV": 0.0, "states_at_fermi_level_per_eV_per_atom": 0.12, "unenhanced_sommerfeld_coefficient_mJ_per_K2_per_mol_of_atoms": 0.28, "density_g_per_cm3": 5.81, "volume_Å3_per_atom": 25.64, "magnetic_order": "none", "formation_energy_with_spin_orbit_eV_per_atom": -0.08, "band_gap_with_spin_orbit_eV": 0.0, "states_at_fermi_level_with_spin_orbit_per_eV_per_atom": 0.12, "dimensions_of_bonding": 3, "is_polar": true, "nearest_neighbours_Å": {"Si–Te": 2.51, "Cu–Te": 2.53}, "neighbours": {"Cu": "4 Te (2 at 2.53, 1 at 2.55 and 1 at 2.56 Å) [CuTe₄ tetrahedron]", "Si": "4 Te (2 at 2.51 and 2 at 2.64 Å) [SiTe₄ tetrahedron, angles 106 to 114°]", "Te1": "2 Cu at 2.56 Å and 2 Si at 2.64 Å", "Te2": "1 Si at 2.51 Å and 3 Cu (2 at 2.53 and 1 at 2.55 Å)"}, "lowest_mixture_of_other_formulas": [{"formula": "Cu3SiTe4", "space_group": "I-42m", "share_of_atoms": 0.828, "formation_energy_eV_per_atom": -0.115, "structure_is_from": "Alexandria"}, {"formula": "Si2Te3", "space_group": "P1", "share_of_atoms": 0.144, "formation_energy_eV_per_atom": -0.097, "structure_is_from": "our own calculations"}, {"formula": "Cu4Si", "space_group": "P2_13", "share_of_atoms": 0.029, "formation_energy_eV_per_atom": -0.088, "structure_is_from": "our own calculations"}], "energy_above_that_mixture_meV_per_atom": 24}, "measured": ["Measured on Cu2SiTe3 (cubic): density 5.47 g/cm³ (possibly tetragonal).", "Measured on Cu2SiTe3 (phase not stated): density 5.69 g/cm³ (X-ray density from lattice parameters)."], "notes_on_the_results": {"notes": ["Through its 4 Te, Cu shares corners with 7 Cu (Cu–Te–Cu 108 to 112°) and 5 Si. Through its 4 Te, Si shares corners with 10 Cu and 2 Si (Si–Te–Si 106°).", "Another structure of this formula, one from the Materials Project in space group Cc, lies 3 meV per atom below the crystal, which counts as a tie, and has nearly the same volume.", "No lower state came from starting with parallel spins.", "It has no gap, as the valence and conduction bands overlap, by at least 0.36 eV.", "With spin–orbit coupling it has no gap, as the valence and conduction bands overlap by at least 0.37 eV. Without it there is none, as they overlap by at least 0.36 eV. The two overlaps come from different k-points, so a change in them needn't all be the coupling's."]}, "run_times": {"relaxation_and_ground_state": ["r²SCAN+rVV10 single point, 5 runs (6 atoms): from 9 s (192 k-points, light settings) to 37 s (560 k-points) on 4 vCPUs, summing to 95 s.", "r²SCAN+rVV10 relaxation (6 atoms, 243 k-points, 6 steps): 20 s on 16 vCPUs (Intel Xeon).", "r²SCAN+rVV10 single point with band energies, 2 runs (6 atoms, 320 k-points): 13 s (bands at 249 k-points) and 23 s (bands at 768 k-points) on 16 vCPUs (AMD EPYC).", "r²SCAN+rVV10 single point with band energies, 2 runs (6 atoms, 320 k-points): 14 s (bands at 14 k-points) and 16 s (bands at 25 k-points) on 4 vCPUs (AMD EPYC).", "r²SCAN+rVV10 single point with density of states (6 atoms, 135 k-points, 1,080-point k-mesh for the density of states): 9 s on 16 vCPUs (AMD EPYC).", "r²SCAN+rVV10+SOC single point with density of states (6 atoms, 135 k-points, 1,080-point k-mesh for the density of states): 28 s on 16 vCPUs (AMD EPYC).", "r²SCAN+rVV10+SOC single point with band energies (6 atoms, 135 k-points, bands at 11 k-points): 11 s on 16 vCPUs (AMD EPYC).", "Together these used 36 vCPU-minutes."]}}